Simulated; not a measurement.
{"material": "amorphous SiO₂/largely crystalline HfO₂ with an oxide layer of 50% Dy and 50% Ta", "family": "dipole layers between amorphous silica and largely crystalline hafnia", "design": {"dopant": "Ta", "codopant": "Dy", "share": 50}, "added_cations_1e14_per_cm2": {"Dy": 3.63, "Ta": 3.63}, "method": "Learned potentials made this structure. NEP89 quenched the two films, and PET-MAD relaxed them, and then, with every mass set to 25 u, melted the middle of the stack at 5000 K, held it at 3200 K for 4.5 ps, cooled it to 1400 K in 9 ps and then to 100 K, and relaxed it. r²SCAN in our DFT code at 500 eV (PAW, Γ point, dipole correction) then relaxed it for up to 12 steps, towards 0.12 eV/Å. Atoms tagged 0 stayed where the potentials put them, and those tagged 2 moved as one body. The undoped stacks' and crystalline oxides' values were calculated beforehand in our DFT code, with the same PAW files. A threshold shift is the vacuum step of a blank, which is the same stack with a layer of HfO₂, less this stack's. The learned potential is poor for open 4f shells, so it melted Y in place of Dy, and only the DFT relaxation tells the two apart. There Dy is trivalent, with its 4f electrons held in the core, so their levels are left out of the gap.", "check_against_measurements": "This method missed its check: for six elements, differences between mean shifts were 0.32 V off, where 0.25 was allowed and predicting no change gives 0.44. That supports a large change's direction, and not its size. The other quantities are unchecked. Measured with Dy alone, in other stacks: about −0.25 V from a 1 nm cap, of which an unknown share reached the interface (Van Elshocht et al., Journal of Vacuum Science and Technology B 27, 209, 2009).", "limits": "There is no silicon channel, gate metal or fixed charge, and the layer was put at the interface by hand. The potentials have no explicit long-range electrostatics. PET-MAD's energies favour large dipoles more than r²SCAN's do, so it probably exaggerates differences between layers. The slab's free faces can set its gap. The melt's height is fixed by an assumed volume for each oxide, which the added thickness mostly repeats.", "note": "This is one small glass. Its step scatters from glass to glass by 0.6 to 1.2 V, depending on the layer, so only the mean of many is a prediction. A state's shares are as our DFT code divides it among the atoms, and another division would give other shares.", "caution": "Some of these results are doubtful; see the notes after them.", "zero_of_the_shifts": "The blank only adds HfO₂ to HfO₂, which should shift nothing, yet its vacuum step lies 0.26 ± 0.05 V from that of the stack with no layer, for an unknown cause. So the zero of these shifts is unsure by about that much, and those from the blank were mostly more negative than the measured ones. This layer's mean shift is negative from the blank and positive from the stack with no layer, so the calculation doesn't show which way it moves a threshold.", "threshold_shift_of_all_cells_V": {"mean": -0.116, "standard_error": 0.074, "cells": 128, "mean_from_the_stack_with_no_layer": 0.149}, "r2SCAN": {"vacuum_step_hafnia_less_silica_eV": -1.477, "slab_gap_eV": 3.6, "highest_filled_state_shares": {"Si": 0.0, "O": 0.95, "Hf": 0.02, "Ta": 0.01, "Dy": 0.02}, "lowest_empty_state_shares": {"Si": 0.01, "O": 0.34, "Hf": 0.03, "Ta": 0.6, "Dy": 0.01}, "threshold_shift_V": 0.516, "largest_force_left_eV_per_angstrom": 0.154, "dopants": {"Dy": {"effective_coordination_number": 4.97, "oxygen_bond_angstrom": 2.261, "share_of_its_oxygens_on_Si": 0.62, "share_of_its_oxygens_on_Hf": 0.43}, "Ta": {"effective_coordination_number": 5.8, "oxygen_bond_angstrom": 1.994, "share_of_its_oxygens_on_Si": 0.29, "share_of_its_oxygens_on_Hf": 0.57}}, "Si_O_Si_bridges": 40, "oxygens_on_one_Si": 16, "O_O_bonds": 0}, "structure_from_the_learned_potentials": {"cell_angstrom": [10.5, 10.5, 29.0], "elements": "Si O Si O O Si Si O Si O O O O Si O Si O O O O Si O Si O O Si Si Si O O O O Si O O Si O O O Si O O O Si O Si O O O O O O O Si Si O O O O O O O Si Si Si O Si O O Si O O Hf Hf Hf Hf Hf O O O Hf Hf O Hf Hf O O O O O O Hf O O O O O O Hf Hf O Hf O O O O O O Hf O O O Hf O Hf O Hf Hf O O O O O Hf O Hf O O O O O Hf Hf O Hf Hf O O O O O O O O Ta O O O O O O Dy O O Ta O Dy Dy Ta O O O O Dy O Ta O O", "tags": "111100101001000000000101111000010101001010100010101100110001111111110011222122222111221121121212111112121112121222121121221212121221122121112122111111111111111111111111", "positions_angstrom": [[8.003, 5.324, 8.434], [6.101, 0.903, 11.924], [2.141, 6.842, 12.752], [10.002, 2.718, 15.1], [0.617, 8.298, 5.532], [5.634, 7.336, 8.213], [2.568, 3.853, 12.006], [6.863, 6.361, 8.662], [9.694, 1.875, 16.562], [8.092, 10.269, 7.608], [0.619, 5.64, 5.668], [4.891, 7.833, 9.574], [3.835, 1.949, 5.042], [0.667, 4.243, 6.498], [4.625, 6.351, 7.387], [8.202, 0.136, 6.014], [4.425, 3.103, 7.283], [7.179, 9.641, 5.202], [0.771, 4.534, 8.096], [8.822, 2.155, 8.242], [4.677, 1.736, 8.122], [4.159, 3.478, 12.065], [8.435, 2.931, 6.876], [2.596, 9.17, 9.537], [1.859, 2.578, 12.714], [0.885, 4.387, 9.704], [5.21, 10.23, 12.705], [1.352, 7.004, 6.128], [7.817, 1.752, 5.891], [5.42, 7.312, 5.04], [9.778, 3.491, 6.176], [10.463, 8.357, 9.549], [3.579, 0.453, 5.685], [8.464, 7.361, 13.751], [2.006, 3.444, 6.065], [3.665, 8.379, 10.47], [9.753, 10.49, 5.533], [1.272, 7.04, 7.761], [2.86, 7.298, 11.346], [5.799, 8.831, 5.607], [4.273, 9.514, 11.532], [2.869, 7.014, 5.579], [4.088, 0.827, 13.26], [7.788, 0.97, 8.657], [6.238, 1.427, 8.446], [0.658, 9.84, 6.03], [8.309, 4.917, 9.967], [2.009, 0.063, 5.475], [9.294, 6.258, 8.031], [0.725, 9.852, 7.639], [8.03, 0.369, 10.182], [0.586, 7.401, 12.861], [3.978, 0.544, 7.263], [3.627, 3.347, 5.888], [10.057, 7.534, 14.104], [0.866, 0.362, 10.18], [5.976, 8.555, 7.2], [4.214, 4.76, 5.289], [7.401, 4.099, 7.399], [10.317, 3.357, 10.355], [8.45, 1.308, 12.965], [3.908, 1.698, 9.531], [8.884, 3.798, 10.936], [0.078, 6.899, 8.855], [7.646, 1.221, 11.524], [2.268, 3.899, 10.379], [0.995, 9.596, 9.224], [9.15, 4.139, 12.547], [4.566, 9.791, 5.124], [4.319, 6.324, 5.784], [2.972, 7.226, 14.023], [0.506, 5.918, 10.092], [6.869, 4.409, 22.428], [9.456, 2.656, 23.526], [4.206, 9.658, 23.519], [2.48, 4.657, 18.405], [9.458, 9.655, 23.524], [8.309, 0.909, 23.952], [5.46, 6.156, 21.943], [2.738, 6.158, 22.139], [1.622, 4.409, 22.43], [5.18, 6.116, 19.784], [4.229, 1.826, 18.558], [0.032, 2.558, 19.791], [9.455, 6.154, 23.526], [5.5, 4.411, 23.903], [1.232, 9.56, 18.253], [1.346, 4.625, 20.23], [0.249, 7.911, 23.892], [4.182, 7.875, 20.175], [3.752, 6.375, 18.235], [1.622, 7.909, 22.423], [3.745, 9.855, 18.67], [8.308, 4.409, 23.954], [0.673, 1.238, 16.748], [0.249, 4.404, 23.9], [4.1, 4.348, 19.839], [6.142, 9.494, 13.741], [2.694, 8.067, 18.776], [2.316, 0.86, 18.15], [1.959, 4.604, 16.42], [6.871, 7.904, 22.424], [6.695, 4.393, 20.247], [2.735, 2.661, 22.143], [6.24, 0.897, 20.318], [9.317, 4.276, 19.997], [6.476, 2.938, 18.039], [0.211, 2.651, 21.944], [5.443, 2.739, 19.853], [7.99, 6.154, 22.132], [6.661, 7.822, 20.248], [5.456, 2.667, 21.943], [6.872, 0.908, 22.425], [2.735, 9.659, 22.131], [10.362, 9.655, 19.789], [5.498, 0.91, 23.891], [7.452, 6.28, 15.16], [5.431, 9.569, 19.788], [8.309, 7.901, 23.952], [9.43, 0.898, 19.749], [7.985, 2.66, 22.138], [3.059, 7.912, 23.95], [1.453, 0.845, 20.205], [4.206, 2.66, 23.529], [1.319, 7.938, 20.327], [1.62, 0.908, 22.425], [1.127, 6.454, 18.293], [3.059, 0.907, 23.95], [7.995, 4.343, 15.359], [0.208, 9.66, 21.939], [5.5, 7.909, 23.895], [0.396, 7.896, 16.735], [7.948, 4.381, 18.525], [3.058, 4.412, 23.96], [4.207, 6.159, 23.528], [10.387, 6.149, 19.876], [5.458, 9.654, 21.936], [9.184, 7.891, 20.089], [10.397, 6.517, 15.344], [9.435, 8.844, 17.909], [0.215, 6.154, 21.946], [7.672, 7.777, 16.427], [0.249, 0.904, 23.898], [7.982, 9.656, 22.142], [4.865, 2.525, 16.777], [2.052, 5.199, 12.7], [4.326, 4.224, 17.125], [6.665, 3.384, 13.31], [10.111, 8.949, 14.982], [5.607, 6.225, 14.985], [9.052, 6.1, 18.2], [1.78, 2.838, 15.212], [3.219, 1.542, 16.371], [6.62, 6.114, 18.304], [8.452, 3.127, 13.959], [8.465, 0.968, 16.095], [3.6, 6.168, 15.765], [7.893, 9.644, 15.166], [7.836, 7.805, 18.521], [6.688, 9.314, 18.256], [9.376, 2.928, 17.8], [1.654, 2.773, 18.547], [2.362, 7.958, 16.653], [2.69, 1.048, 11.049], [7.72, 2.706, 10.903], [4.991, 2.576, 13.573], [3.908, 3.512, 14.724], [5.845, 1.865, 15.272]]}, "structure_after_r2SCAN": {"cell_angstrom": [10.5, 10.5, 29.0], "elements": "Si O Si O O Si Si O Si O O O O Si O Si O O O O Si O Si O O Si Si Si O O O O Si O O Si O O O Si O O O Si O Si O O O O O O O Si Si O O O O O O O Si Si Si O Si O O Si O O Hf Hf Hf Hf Hf O O O Hf Hf O Hf Hf O O O O O O Hf O O O O O O Hf Hf O Hf O O O O O O Hf O O O Hf O Hf O Hf Hf O O O O O Hf O Hf O O O O O Hf Hf O Hf Hf O O O O O O O O Ta O O O O O O Dy O O Ta O Dy Dy Ta O O O O Dy O Ta O O", "tags": "111100101001000000000101111000010101001010100010101100110001111111110011222122222111221121121212111112121112121222121121221212121221122121112122111111111111111111111111", "positions_angstrom": [[7.992, 5.295, 8.474], [6.071, 0.994, 11.755], [2.19, 6.878, 12.436], [10.133, 2.966, 14.726], [0.617, 8.298, 5.532], [5.634, 7.336, 8.213], [2.74, 3.994, 11.697], [6.863, 6.361, 8.662], [9.926, 2.033, 16.087], [8.092, 10.269, 7.608], [0.619, 5.64, 5.668], [4.926, 7.964, 9.508], [3.835, 1.949, 5.042], [0.667, 4.243, 6.498], [4.625, 6.351, 7.387], [8.202, 0.136, 6.014], [4.425, 3.103, 7.283], [7.179, 9.641, 5.202], [0.771, 4.534, 8.096], [8.822, 2.155, 8.242], [4.677, 1.736, 8.122], [4.356, 3.808, 11.691], [8.435, 2.931, 6.876], [2.523, 9.287, 9.552], [2.128, 2.662, 12.392], [0.863, 4.451, 9.679], [5.168, 10.301, 12.562], [1.352, 7.004, 6.128], [7.817, 1.752, 5.891], [5.42, 7.312, 5.04], [9.778, 3.491, 6.176], [10.386, 8.369, 9.506], [3.579, 0.453, 5.685], [8.498, 7.356, 13.157], [2.006, 3.444, 6.065], [3.652, 8.427, 10.345], [9.753, 10.49, 5.533], [1.272, 7.04, 7.761], [2.913, 7.18, 11.008], [5.799, 8.831, 5.607], [4.204, 9.542, 11.448], [2.869, 7.014, 5.579], [4.104, 0.945, 13.063], [7.788, 0.97, 8.657], [6.238, 1.427, 8.446], [0.658, 9.84, 6.03], [8.312, 4.85, 9.997], [2.009, 0.063, 5.475], [9.27, 6.233, 8.028], [0.725, 9.852, 7.639], [8.005, 0.224, 10.123], [0.658, 7.456, 12.414], [3.978, 0.544, 7.263], [3.627, 3.347, 5.888], [10.05, 7.584, 13.578], [0.711, 0.382, 10.168], [5.976, 8.555, 7.2], [4.214, 4.76, 5.289], [7.401, 4.099, 7.399], [10.398, 3.404, 10.424], [8.356, 1.079, 12.922], [3.893, 1.705, 9.534], [8.925, 3.76, 11.017], [0.04, 6.91, 8.825], [7.692, 1.117, 11.436], [2.357, 4.103, 10.139], [0.889, 9.621, 9.219], [9.108, 3.937, 12.625], [4.566, 9.791, 5.124], [4.319, 6.324, 5.784], [3.047, 7.459, 13.605], [0.451, 5.959, 10.079], [6.974, 4.522, 21.817], [9.562, 2.769, 22.915], [4.312, 9.771, 22.908], [2.61, 4.763, 17.856], [9.564, 9.768, 22.913], [8.415, 1.022, 23.341], [5.565, 6.27, 21.332], [2.844, 6.271, 21.528], [1.728, 4.522, 21.819], [5.304, 6.225, 19.181], [4.359, 1.946, 17.979], [0.166, 2.702, 19.203], [9.561, 6.268, 22.915], [5.606, 4.524, 23.292], [1.341, 9.661, 17.687], [1.44, 4.698, 19.645], [0.355, 8.024, 23.281], [4.32, 8.0, 19.568], [3.871, 6.498, 17.649], [1.728, 8.022, 21.812], [3.879, 9.962, 18.059], [8.414, 4.522, 23.343], [0.824, 1.272, 16.182], [0.355, 4.517, 23.289], [4.214, 4.472, 19.273], [6.139, 9.562, 13.551], [2.801, 8.188, 18.197], [2.462, 0.953, 17.586], [2.155, 4.765, 15.853], [6.977, 8.017, 21.813], [6.809, 4.522, 19.616], [2.841, 2.774, 21.531], [6.37, 1.005, 19.707], [9.413, 4.431, 19.358], [6.621, 3.01, 17.458], [0.317, 2.764, 21.333], [5.583, 2.859, 19.253], [8.096, 6.268, 21.521], [6.791, 7.953, 19.615], [5.562, 2.78, 21.332], [6.978, 1.022, 21.813], [2.841, 9.772, 21.52], [10.469, 9.774, 19.194], [5.604, 1.023, 23.28], [7.571, 6.279, 14.623], [5.566, 9.692, 19.16], [8.415, 8.014, 23.341], [9.571, 1.018, 19.171], [8.09, 2.773, 21.527], [3.165, 8.025, 23.338], [1.589, 0.98, 19.603], [4.312, 2.773, 22.918], [1.433, 8.053, 19.735], [1.726, 1.021, 21.814], [1.242, 6.528, 17.742], [3.164, 1.02, 23.339], [7.947, 4.365, 15.371], [0.314, 9.773, 21.328], [5.605, 8.022, 23.284], [0.449, 7.928, 16.202], [8.061, 4.502, 17.821], [3.164, 4.525, 23.348], [4.313, 6.272, 22.917], [10.468, 6.243, 19.284], [5.564, 9.767, 21.325], [9.298, 8.006, 19.452], [10.371, 6.565, 14.823], [9.5, 9.023, 17.263], [0.32, 6.267, 21.334], [7.753, 7.826, 15.821], [0.355, 1.017, 23.287], [8.088, 9.769, 21.531], [4.989, 2.664, 16.193], [2.178, 5.226, 12.58], [4.478, 4.325, 16.661], [6.765, 3.623, 12.942], [10.118, 9.005, 14.435], [5.736, 6.219, 14.442], [9.189, 6.264, 17.549], [1.912, 2.979, 14.7], [3.368, 1.633, 15.816], [6.734, 6.232, 17.692], [8.203, 2.911, 14.09], [8.576, 1.312, 15.54], [3.739, 6.314, 15.268], [7.986, 9.792, 14.763], [7.938, 7.912, 17.9], [6.795, 9.442, 17.588], [9.579, 3.016, 17.336], [1.786, 2.887, 17.921], [2.408, 8.041, 16.102], [2.618, 0.931, 10.96], [7.876, 2.565, 10.791], [5.15, 2.708, 13.002], [4.164, 3.51, 14.343], [6.26, 2.071, 14.746]]}, "notes_on_the_results": {"known_limit": "Where our DFT code holds a lanthanide's 4f shell in the core, it uses pslibrary's PAW files with an added f projector. That projector was set by agreement with VASP, so a repeat in VASP isn't wholly independent. "}, "run_times": ["melt and quench of 2 cells with the learned potential PET-MAD, 64 runs (168 atoms): 2,017 to 6,355 s each on 4 vCPUs (AMD EPYC, Intel Xeon).", "r²SCAN relaxation in our DFT code, 128 runs (168 atoms): 111 to 1,017 s each on 16 vCPUs (AMD EPYC, Intel Xeon).", "HSE06 single point in our DFT code, 4 runs (168 atoms): 610 to 1,222 s each on 16 vCPUs (AMD EPYC, Intel Xeon)."]}